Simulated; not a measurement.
{"formula": "RbAlTe2", "space_group": "I4/mcm", "property": "orbital make-up of the electronic states", "method": {"name": "r²SCAN+rVV10, with Löwdin's projections of the states", "program": "our DFT code", "known_error": "In our tests on 61 crystals, our DFT code and VASP agreed within 0.05 eV on a centre and 1 point on a share nine times in ten, but another choice of orbitals often changes a share by 10 to 60% of itself, and typically moves a centre by 0.1 eV, or by 0.3 for an early metal's d and 0.7 for a metal's p."}, "notes": ["Our DFT code projects the states on free atoms' orbitals, made orthogonal by Löwdin's method, and our own script averages over energy, so counts and shares are approximate.", "A shell's centre is the mean energy of the middle 80% of its filled states, over all its element's atoms, and its marks are the means around their 10% and 90% points. Its count includes its share of the bonds, so a formally empty shell has one too.", "Energies are from the valence-band top, and states are counted down to −17 eV. A shell may have gaps between its marks, so its centre is a mean and needn't be a level. Weight in a distant band can pull a mark far out, and the centre too.", "The shares of the highest filled and the lowest empty state are means over any states that are degenerate with them. Those within 0.3 eV can differ, since a flatter band nearby can outweigh that state.", "These states are calculated without spin–orbit coupling, which would split Rb 4p and Te 5p.", "The remaining notes are on the crystal's structure and ground state.", "The gap in r²SCAN+rVV10 is typically 20 to 30% too narrow, by our tests.", "With spin–orbit coupling a gap in r²SCAN+rVV10 is usually too narrow, so it needn't be nearer the real one than the gap without."], "caution": "Some of these results are doubtful; see the notes after them.", "structure": {"cell": {"a": 8.787, "c": 6.982}, "sites": [["Rb", "4a", 0, 0, 0.25], ["Al", "4b", 0, 0.5, 0.25], ["Te", "8h", 0.1605, 0.6605, 0]], "relaxed_in": "r²SCAN+rVV10", "starting_structure": "a calculated one, made by putting other elements into a structure from the Materials Project or the Crystallography Open Database and relaxing it with the learned potential PET-OMat"}, "values": {"filled_shells": {"Rb 4p": {"electrons_per_atom": 6.0, "centre_eV": -10.99, "lower_mark_eV": -11.5, "upper_mark_eV": -10.5}, "Al 3p": {"electrons_per_atom": 1.8, "centre_eV": null, "lower_mark_eV": null, "upper_mark_eV": -1.2}, "Te 5s": {"electrons_per_atom": 1.7, "centre_eV": -10.19, "lower_mark_eV": -11.2, "upper_mark_eV": -6.7}, "Te 5p": {"electrons_per_atom": 4.7, "centre_eV": -1.54, "lower_mark_eV": -3.9, "upper_mark_eV": -0.4}}, "shares_within_0.3_eV_of_the_valence_band_top_percent": {"Te 5p": 96, "Al 3p": 1, "Te 5s": 1, "the rest": 2}, "shares_within_0.3_eV_of_the_conduction_band_bottom_percent": {"Te 5p": 34, "Al 3p": 3, "Te 5s": 1, "the rest": 63}, "shares_of_the_highest_filled_state_percent": {"Te 5p": 97, "Al 3p": 1, "the rest": 2}, "shares_of_the_lowest_empty_state_percent": {"Te 5p": 34, "the rest": 66}}, "ground_state": {"method": "r²SCAN+rVV10", "program": "our DFT code", "energy_above_hull_meV_per_atom": 0, "magnetic_order": "none"}, "notes_on_the_results": {"notes": ["Part of Al 3p lies far down, among the s bands, which pull its lower mark down to −10.5 eV, and can pull its centre too, which comes out at −4.29 eV, so neither is given as a value.", "The highest energy at which Rb 4p holds most of the states is −10.52 eV, with no empty range between that and the next filled states.", "The rest of the states lies in shells that aren't named, such as most elements' outer s, or in no orbital, as between the atoms. At the conduction-band bottom it is so large that the named shells are a poor description. Most metals' empty p shells aren't projected on, so their neighbours' counts and shares take in part of that weight."]}, "run_times": {"this_property": ["Our DFT code, r²SCAN+rVV10 single point with density of states (8 atoms, 5×5×5 k-mesh, 10×10×10 k-mesh for the density of states): 15 s on 16 vCPUs (Intel Xeon)."]}}